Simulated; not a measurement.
{"formula": "Cs4MgCl6", "space_group": "R-3c", "property": "spin–orbit splittings at the band edges", "method": {"name": "r²SCAN with spin–orbit coupling", "program": "dft", "known_error": "In our tests on 11 semiconductors with no atom heavier than tellurium, r²SCAN's split-off energies were typically 5% under the measured ones (in Carrier and Wei, arXiv:cond-mat/0403409), while its gaps are usually too narrow, and its spin splittings have had only one test against measurement (Sakano et al., arXiv:1205.3005)."}, "notes": ["The bands, and so the gap, were made self-consistent with spin–orbit coupling, with no atom moved.", "The crystal has an inversion, which with time reversal keeps every level twofold, so no band's spins are split.", "Coordinates of k are in the reciprocal axes of the conventional cell.", "The remaining notes are on the crystal's structure and ground state.", "The gap of a halide in r²SCAN+rVV10 is typically 25 to 35% too narrow, by our tests."], "values": {"r²SCAN_gap_without_the_coupling_eV": 5.4, "r²SCAN_gap_with_the_coupling_eV": 5.36, "valence_top_at": "near k = (0, 0, 0.13)", "conduction_bottom_at": "Γ", "valence_spin_splitting_meV": 0, "valence_spin_splitting_coefficient_α_eV_Å": 0, "conduction_spin_splitting_meV": 0, "conduction_spin_splitting_coefficient_α_eV_Å": 0}, "structure": {"cell": {"a": 12.649, "c": 16.354}, "sites": [["Cs", "6a", 0, 0, 0.25], ["Cs", "18e", 0.3615, 0, 0.25], ["Mg", "6b", 0, 0, 0], ["Cl", "36f", 0.018, 0.1735, 0.4099]], "relaxed_in": "r²SCAN+rVV10", "starting_structure": "a calculated one from the Alexandria database"}, "ground_state": {"method": "r²SCAN+rVV10", "program": "dft", "energy_above_hull_meV_per_atom": 21, "magnetic_order": "none"}, "notes_on_the_results": {"notes": ["Without the coupling, neither edge is a threefold level that lies clear of the other bands, so no split-off energy is given."]}, "run_times": {"this_property": ["r²SCAN single point, 2 runs (22 atoms): 8 s (3×3×3 k-mesh) and 40 s (54 k-points) on 4 vCPUs (Intel Xeon).", "r²SCAN single point with band energies, 2 runs (22 atoms, 3×3×3 k-mesh): 13 s (bands at 3 k-points) and 24 s (bands at 27 k-points) on 4 vCPUs.", "r²SCAN+SOC single point with band energies (22 atoms, 3×3×3 k-mesh, with a search for the band edges over many further k-points): 44 s on 16 vCPUs (Intel Xeon).", "Together these used 17 vCPU-minutes."]}}